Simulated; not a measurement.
{"material": "amorphous SiO₂/largely crystalline HfO₂ with an oxide layer of 75% Sn and 25% Nb", "family": "dipole layers between amorphous silica and largely crystalline hafnia", "design": {"dopant": "Sn", "codopant": "Nb", "share": 25}, "added_cations_1e14_per_cm2": {"Nb": 1.81, "Sn": 5.44}, "method": "Learned potentials made this structure. NEP89 quenched the two films, and PET-MAD relaxed them, and then, with every mass set to 25 u, melted the middle of the stack at 5000 K, held it at 3200 K for 4.5 ps, cooled it to 1400 K in 9 ps and then to 100 K, and relaxed it. r²SCAN at 500 eV (PAW, Γ point, dipole correction) then relaxed it for up to 12 steps, towards 0.12 eV/Å. Atoms tagged 0 stayed where the potentials put them, and those tagged 2 moved as one body. The undoped stacks' and crystalline oxides' values were calculated beforehand in the DFT code, with the same PAW files. A threshold shift is the vacuum step of a blank, which is the same stack with a layer of HfO₂, less this stack's.", "check_against_measurements": "This method missed its check: for six elements, differences between mean shifts were 0.32 V off, where 0.25 was allowed and predicting no change gives 0.44. That supports a large change's direction, and not its size. The other quantities are unchecked. No measured shift was compared for Nb. No measured shift was compared for Sn.", "limits": "There is no silicon channel, gate metal or fixed charge, and the layer was put at the interface by hand. The potentials have no explicit long-range electrostatics. PET-MAD's energies favour large dipoles more than r²SCAN's do, so it probably exaggerates differences between layers. The slab's free faces can set its gap. The melt's height is fixed by an assumed volume for each oxide, which the added thickness mostly repeats.", "note": "This is one small glass. Its step scatters from glass to glass by 0.6 to 1.2 V, depending on the layer, so only the mean of many is a prediction. A state's shares are as the DFT code divides it among the atoms, and another division would give other shares.", "zero_of_the_shifts": "The blank only adds HfO₂ to HfO₂, which should shift nothing, yet its vacuum step lies 0.26 ± 0.05 V from that of the stack with no layer, for an unknown cause. So the zero of these shifts is unsure by about that much, and those from the blank were mostly more negative than the measured ones. This layer's mean shift is negative from the blank and positive from the stack with no layer, so the calculation doesn't show which way it moves a threshold.", "threshold_shift_of_all_cells_V": {"mean": -0.129, "standard_error": 0.076, "cells": 112, "mean_from_the_stack_with_no_layer": 0.129}, "r2SCAN": {"vacuum_step_hafnia_less_silica_eV": -0.893, "slab_gap_eV": 2.954, "highest_filled_state_shares": {"O": 0.95, "Si": 0.0, "Hf": 0.05, "Nb": 0.0, "Sn": 0.0}, "lowest_empty_state_shares": {"O": 0.47, "Si": 0.02, "Hf": 0.03, "Nb": 0.27, "Sn": 0.21}, "threshold_shift_V": -0.502, "largest_force_left_eV_per_angstrom": 0.108, "dopants": {"Nb": {"effective_coordination_number": 4.55, "oxygen_bond_angstrom": 1.921, "share_of_its_oxygens_on_Si": 0.09, "share_of_its_oxygens_on_Hf": 0.64}, "Sn": {"effective_coordination_number": 4.68, "oxygen_bond_angstrom": 1.991, "share_of_its_oxygens_on_Si": 0.38, "share_of_its_oxygens_on_Hf": 0.5}}, "Si_O_Si_bridges": 41, "oxygens_on_one_Si": 14, "O_O_bonds": 0}, "structure_from_the_learned_potentials": {"cell_angstrom": [10.5, 10.5, 30.0], "elements": "O O Si O Si O O O O O Si Si O O O O O O O Si O O Si O O O O O Si O O O O Si O Si O Si O O Si O O O Si O O O Si O Si Si Si Si Si O O O O O O O O O Si Si Si Si O Si O Si O O O Hf O O O O O O O Hf Hf O O O O O Hf Hf O O O O O O Hf Hf O O Hf O Hf O O Hf Hf O Hf Hf O O Hf O Hf O O Hf O O O O O O Hf O Hf O O Hf O O O Hf O Hf Hf O O Hf Hf O O O O O O O Nb Sn O O O Nb Sn Sn O O Sn O O O O O Sn O Sn", "tags": "1110110010000111110001001100101010111010100110110100000000110000011111112122121211122221112122111121111112211221122212222121222211221112112221121111111111111111111111111", "positions_angstrom": [[2.194, 7.245, 14.532], [10.348, 4.564, 9.893], [1.364, 0.691, 9.575], [2.556, 7.418, 8.958], [8.451, 1.75, 12.643], [6.575, 4.295, 15.589], [2.048, 0.667, 8.131], [3.734, 3.728, 6.198], [1.267, 9.638, 10.078], [0.396, 8.59, 7.914], [4.088, 7.032, 8.608], [5.14, 9.681, 7.079], [4.251, 5.845, 7.52], [4.328, 1.442, 12.3], [9.332, 0.387, 12.63], [9.716, 6.112, 15.735], [0.413, 7.154, 10.257], [0.278, 5.248, 12.456], [7.866, 5.01, 7.809], [4.957, 4.532, 6.882], [5.914, 10.472, 8.28], [10.383, 1.411, 9.515], [1.022, 4.642, 8.771], [4.654, 8.32, 7.818], [5.172, 3.393, 13.631], [8.221, 10.48, 9.603], [7.579, 8.41, 8.109], [7.849, 2.363, 8.548], [10.071, 6.287, 17.318], [9.134, 9.117, 6.037], [0.87, 5.387, 17.723], [1.551, 3.405, 7.86], [7.042, 4.389, 10.172], [1.189, 8.236, 9.262], [7.283, 4.66, 12.883], [10.268, 5.831, 10.962], [6.296, 6.611, 11.615], [7.139, 3.821, 8.628], [4.059, 1.191, 17.407], [9.204, 5.132, 5.666], [3.564, 5.147, 10.655], [6.347, 9.361, 6.003], [3.873, 10.435, 6.406], [2.299, 4.992, 9.674], [5.356, 1.791, 13.522], [7.524, 7.031, 5.922], [3.108, 5.767, 12.065], [2.749, 7.754, 18.25], [2.306, 0.413, 6.548], [2.481, 1.433, 10.453], [7.704, 5.474, 6.26], [7.001, 9.549, 9.104], [0.225, 5.644, 6.053], [2.143, 3.384, 6.318], [7.676, 8.526, 6.484], [5.615, 3.677, 8.099], [6.231, 4.824, 5.854], [2.024, 1.841, 5.814], [4.563, 6.249, 9.939], [8.389, 2.19, 11.083], [0.423, 7.21, 5.597], [0.58, 5.734, 7.647], [1.295, 9.807, 5.882], [1.266, 4.502, 5.489], [0.193, 8.676, 6.322], [6.021, 8.186, 11.795], [7.315, 5.387, 11.414], [8.75, 1.512, 9.659], [6.945, 1.494, 13.234], [6.135, 4.629, 14.053], [4.187, 3.633, 10.774], [3.318, 2.401, 11.436], [9.179, 6.896, 22.677], [2.536, 10.072, 15.936], [7.43, 9.649, 24.45], [5.682, 8.36, 24.07], [4.057, 0.235, 20.774], [2.184, 4.376, 22.487], [9.355, 2.774, 19.04], [3.934, 1.966, 24.509], [5.358, 6.039, 14.143], [4.147, 2.969, 20.587], [9.05, 9.129, 15.133], [9.186, 3.118, 24.075], [0.431, 0.532, 22.976], [5.688, 4.368, 22.49], [0.435, 1.966, 24.504], [8.836, 0.205, 18.787], [0.107, 0.397, 20.705], [7.443, 0.441, 16.48], [9.18, 8.361, 24.069], [9.085, 9.532, 20.487], [3.927, 9.65, 24.445], [7.431, 7.209, 24.497], [2.016, 0.046, 18.784], [3.891, 5.716, 16.504], [3.986, 5.533, 20.807], [5.501, 8.008, 19.244], [7.431, 5.777, 22.97], [7.457, 1.732, 19.24], [7.449, 5.638, 20.713], [2.161, 3.223, 12.176], [5.723, 9.614, 20.394], [8.711, 6.145, 11.166], [3.464, 1.478, 19.342], [3.929, 7.211, 24.496], [3.932, 4.406, 24.442], [2.404, 4.319, 20.322], [1.641, 9.111, 17.432], [0.427, 9.652, 24.441], [3.93, 5.78, 22.97], [9.126, 4.432, 20.22], [1.609, 1.68, 14.304], [7.436, 1.964, 24.511], [3.932, 0.532, 22.982], [0.433, 4.407, 24.438], [7.541, 7.139, 19.256], [5.685, 9.619, 22.492], [2.182, 6.899, 22.672], [5.686, 3.115, 24.077], [2.184, 1.647, 22.688], [7.366, 0.457, 20.863], [5.681, 6.893, 22.68], [0.483, 5.06, 20.691], [2.179, 9.622, 22.487], [9.184, 4.372, 22.487], [2.184, 3.118, 24.073], [5.685, 1.643, 22.695], [5.212, 4.137, 17.0], [1.504, 2.311, 17.027], [9.182, 1.647, 22.691], [7.433, 0.53, 22.984], [1.699, 2.45, 19.807], [3.304, 4.07, 18.436], [6.012, 3.021, 18.494], [2.18, 8.363, 24.066], [5.969, 0.284, 18.747], [5.632, 4.315, 20.286], [0.431, 5.782, 22.965], [7.436, 4.405, 24.445], [9.176, 9.622, 22.49], [0.301, 1.246, 18.86], [0.433, 6.421, 14.194], [0.432, 7.211, 24.492], [7.74, 8.299, 17.582], [4.529, 8.406, 12.397], [7.336, 8.435, 20.793], [10.218, 7.773, 12.953], [3.679, 3.237, 15.868], [9.329, 2.822, 13.493], [8.801, 9.639, 16.865], [3.789, 6.938, 13.459], [7.025, 8.83, 12.88], [8.928, 5.687, 18.404], [1.274, 4.553, 14.855], [2.674, 1.438, 15.771], [2.197, 4.374, 16.714], [4.527, 7.21, 17.697], [0.041, 0.004, 17.129], [10.468, 7.906, 17.304], [5.502, 10.498, 16.675], [5.827, 5.635, 18.403], [6.236, 8.904, 10.361], [9.455, 7.842, 19.701], [4.828, 0.995, 14.884], [7.396, 3.177, 20.615], [8.893, 9.111, 13.192], [5.038, 8.626, 16.377], [0.725, 3.273, 13.417]]}, "structure_after_r2SCAN": {"cell_angstrom": [10.5, 10.5, 30.0], "elements": "O O Si O Si O O O O O Si Si O O O O O O O Si O O Si O O O O O Si O O O O Si O Si O Si O O Si O O O Si O O O Si O Si Si Si Si Si O O O O O O O O O Si Si Si Si O Si O Si O O O Hf O O O O O O O Hf Hf O O O O O Hf Hf O O O O O O Hf Hf O O Hf O Hf O O Hf Hf O Hf Hf O O Hf O Hf O O Hf O O O O O O Hf O Hf O O Hf O O O Hf O Hf Hf O O Hf Hf O O O O O O O Nb Sn O O O Nb Sn Sn O O Sn O O O O O Sn O Sn", "tags": "1110110010000111110001001100101010111010100110110100000000110000011111112122121211122221112122111121111112211221122212222121222211221112112221121111111111111111111111111", "positions_angstrom": [[2.298, 7.318, 14.458], [10.345, 4.556, 9.887], [1.366, 0.682, 9.574], [2.556, 7.418, 8.958], [8.518, 1.789, 12.592], [6.665, 4.286, 15.576], [2.048, 0.667, 8.131], [3.734, 3.728, 6.198], [1.276, 9.632, 10.081], [0.396, 8.59, 7.914], [4.088, 7.032, 8.608], [5.14, 9.681, 7.079], [4.251, 5.845, 7.52], [4.387, 1.476, 12.253], [9.384, 0.422, 12.478], [9.872, 6.416, 15.75], [0.423, 7.154, 10.245], [0.298, 5.29, 12.436], [7.866, 5.01, 7.809], [4.957, 4.532, 6.882], [5.914, 10.472, 8.28], [10.388, 1.398, 9.485], [1.022, 4.642, 8.771], [4.654, 8.32, 7.818], [5.276, 3.466, 13.518], [8.208, 10.497, 9.61], [7.579, 8.41, 8.109], [7.849, 2.363, 8.548], [10.268, 6.657, 17.314], [9.134, 9.117, 6.037], [1.049, 5.713, 17.724], [1.551, 3.405, 7.86], [7.04, 4.4, 10.171], [1.189, 8.236, 9.262], [7.404, 4.707, 12.886], [10.272, 5.839, 10.94], [6.302, 6.605, 11.629], [7.139, 3.821, 8.628], [4.276, 1.599, 17.351], [9.204, 5.132, 5.666], [3.58, 5.142, 10.641], [6.347, 9.361, 6.003], [3.873, 10.435, 6.406], [2.285, 5.008, 9.692], [5.432, 1.864, 13.444], [7.524, 7.031, 5.922], [3.188, 5.746, 12.082], [2.92, 8.134, 18.321], [2.306, 0.413, 6.548], [2.474, 1.423, 10.463], [7.704, 5.474, 6.26], [7.001, 9.549, 9.104], [0.225, 5.644, 6.053], [2.143, 3.384, 6.318], [7.676, 8.526, 6.484], [5.615, 3.677, 8.099], [6.231, 4.824, 5.854], [2.024, 1.841, 5.814], [4.571, 6.254, 9.933], [8.438, 2.262, 11.048], [0.423, 7.21, 5.597], [0.58, 5.734, 7.647], [1.295, 9.807, 5.882], [1.266, 4.502, 5.489], [0.193, 8.676, 6.322], [6.099, 8.193, 11.811], [7.346, 5.402, 11.402], [8.761, 1.519, 9.648], [7.012, 1.511, 13.176], [6.246, 4.65, 14.046], [4.193, 3.624, 10.706], [3.339, 2.406, 11.404], [9.315, 7.42, 22.61], [2.732, 10.349, 16.039], [7.566, 10.173, 24.384], [5.818, 8.884, 24.004], [4.257, 0.805, 20.675], [2.32, 4.9, 22.42], [9.476, 3.235, 19.002], [4.069, 2.49, 24.442], [5.454, 6.052, 14.189], [4.198, 3.497, 20.63], [9.29, 9.471, 15.072], [9.322, 3.641, 24.008], [0.567, 1.056, 22.91], [5.824, 4.892, 22.423], [0.571, 2.49, 24.437], [8.962, 0.681, 18.697], [0.242, 0.901, 20.645], [7.573, 0.748, 16.308], [9.316, 8.885, 24.002], [9.216, 10.05, 20.426], [4.063, 10.174, 24.378], [7.567, 7.732, 24.43], [2.189, 0.537, 18.791], [3.978, 6.031, 16.522], [4.107, 6.044, 20.698], [5.668, 8.398, 19.216], [7.567, 6.301, 22.904], [7.598, 2.195, 19.21], [7.591, 6.126, 20.661], [2.2, 3.242, 12.157], [5.837, 10.065, 20.326], [8.721, 6.181, 11.117], [3.583, 2.061, 19.262], [4.065, 7.734, 24.43], [4.067, 4.93, 24.376], [2.504, 4.826, 20.289], [1.786, 9.501, 17.554], [0.563, 10.175, 24.374], [4.066, 6.303, 22.904], [9.257, 4.891, 20.195], [1.684, 1.849, 14.356], [7.572, 2.488, 24.445], [4.068, 1.056, 22.916], [0.569, 4.931, 24.371], [7.724, 7.623, 19.228], [5.821, 10.143, 22.425], [2.318, 7.423, 22.606], [5.822, 3.638, 24.01], [2.32, 2.17, 22.622], [7.487, 0.953, 20.804], [5.817, 7.416, 22.614], [0.6, 5.582, 20.662], [2.315, 10.146, 22.42], [9.32, 4.895, 22.42], [2.32, 3.642, 24.006], [5.821, 2.167, 22.629], [5.275, 4.412, 16.991], [1.672, 2.641, 17.027], [9.318, 2.171, 22.624], [7.569, 1.053, 22.917], [1.778, 2.975, 19.764], [3.464, 4.303, 18.363], [6.015, 3.36, 18.565], [2.316, 8.886, 23.999], [6.224, 0.62, 18.643], [5.739, 4.768, 20.266], [0.567, 6.305, 22.898], [7.572, 4.929, 24.378], [9.312, 10.146, 22.424], [0.445, 1.724, 18.797], [0.527, 6.544, 14.153], [0.568, 7.735, 24.426], [7.92, 8.686, 17.492], [4.62, 8.439, 12.422], [7.49, 8.944, 20.728], [10.27, 7.838, 12.888], [3.768, 3.561, 15.757], [9.402, 2.818, 13.482], [8.962, 10.038, 16.791], [3.906, 6.939, 13.44], [7.136, 8.797, 12.884], [9.113, 6.137, 18.41], [1.267, 4.678, 14.84], [2.838, 1.701, 15.764], [2.303, 4.66, 16.656], [4.66, 7.531, 17.713], [0.206, 0.373, 17.121], [10.684, 8.246, 17.274], [5.654, 10.789, 16.66], [5.945, 5.969, 18.333], [6.27, 8.894, 10.369], [9.621, 8.362, 19.649], [4.9, 1.167, 14.846], [7.527, 3.664, 20.57], [8.98, 9.192, 13.176], [5.209, 8.913, 16.377], [0.77, 3.376, 13.404]]}, "run_times": ["melt and quench of 2 cells with the learned potential PET-MAD, 64 runs (169 atoms): 3,264 to 5,570 s each on 4 vCPUs (AMD EPYC, Intel Xeon).", "r²SCAN relaxation, 126 runs (169 atoms): 157 to 1,310 s each on 16 vCPUs (AMD EPYC, Intel Xeon).", "HSE06 single point, 3 runs (169 atoms): 434 to 859 s each on 16 vCPUs (AMD EPYC, Intel Xeon)."]}